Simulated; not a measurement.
{"formula": "MgHf2O5", "space_group": "Cmcm", "property": "point defect", "of": {"defect": "Ni on Hf's site"}, "method": {"name": "r²SCAN supercell at one k-point, searched from several starting structures in PBEsol, corrected for its size, and set against HSE06's band edges", "program": "VASP 6.6.1, with our DFT code for the band edges and the permittivity, and pydefect 0.10.1 for the correction", "known_error": "Twenty-nine levels of Ti to Cu, nearly all in tetrahedral semiconductors, were 0.2 eV from measured ones on average, but both in gaps of over 3.5 eV were 0.8 too high; formation energies were 0.5 eV off for Schottky and Frenkel pairs, nearly all in halides, and a like calculation of neutral oxygen vacancies was 0.8 eV off."}, "notes": ["Charges from +4 to −4 were calculated, in a supercell of 80 atoms whose images lie 10.3 Å apart. There, at one mean-value k-point, away from Γ, VASP relaxed 49 defect structures with PBEsol, and then, with r²SCAN, the best at each charge that the defect held. A relaxation stops, often at its first step in the second functional, once it is predicted to gain under 4 meV more in the first or 8 meV in the second, and that gain is counted. One that runs out of steps may have up to 50 meV left. The size correction (after Kumagai and Oba) uses a static permittivity of 11.0 to 13.0 by axis.", "Only the nearest neighbours are listed, so longer bonds may be left out.", "The remaining notes are on the crystal's structure and ground state.", "The gap in r²SCAN is typically 20 to 30% too narrow, by our tests."], "caution": "Some of these results are doubtful; see the notes after them.", "values": {"stable_charges": null, "transition_levels": null}, "structure": {"cell": {"a": 3.953, "b": 10.297, "c": 10.407}, "sites": [["Mg", "4c", 0, 0.1854, 0.25], ["Hf", "8f", 0, 0.1369, 0.5684], ["O", "4c", 0, 0.7717, 0.25], ["O", "8f", 0, 0.0491, 0.1136], ["O", "8f", 0, 0.3063, 0.0672]], "relaxed_in": "r²SCAN", "starting_structure": "a guess, made by putting other elements into another crystal's structure, and relaxing or resizing it with learned potentials"}, "ground_state": {"method": "r²SCAN", "program": "our DFT code", "energy_above_hull_meV_per_atom": 42, "magnetic_order": "none"}, "notes_on_the_results": {"notes": ["The band edges are HSE06's, by our DFT code, 6.5 eV apart. Aligned by the mean electrostatic potential, HSE06's valence-band top lies 0.73 eV below r²SCAN's, and its conduction-band bottom 0.25 eV above r²SCAN's, whose gap is 5.47 eV with the supercell's settings. These values leave out spin–orbit coupling, which hardly changes the ground state's gap. Unless it is said below, a deep level stays put while those edges move, so its depth changes by that edge's shift.", "The defect's levels aren't settled, since at a charge of −4 a run didn't finish or didn't settle.", "The study goes on without counting those runs of the defect, so none of the numbers below is settled. As the Fermi level rises through the gap, the defect's charge goes from +2 to 0, then −1, then −2, then −3. (+2/0) lies 0.86 eV above the valence-band top and 5.59 eV below the conduction-band bottom. It takes more than one electron at once, but there the charge +1 lies 0.00 eV higher, so near that a negative U isn't shown. (0/−1) lies 1.99 eV above the valence-band top and 4.46 eV below the conduction-band bottom. (−1/−2) lies 2.74 eV above the valence-band top and 3.71 eV below the conduction-band bottom. (−2/−3) lies 6.21 eV above the valence-band top and 0.25 eV below the conduction-band bottom.", "At a charge of −2, with two unpaired electrons and 86% of the atoms' spin on one Ni, it has 5 O at 1.99 to 2.14 Å, where Hf had 6 O at 1.97 to 2.24 Å (of which 1 O is now 2.60 Å away). At a charge of −3, with one unpaired electron and 86% of the atoms' spin on one Ni, it has 5 O at 2.04 to 2.31 Å, where Hf had 6 O at 1.97 to 2.24 Å (of which 1 O is now 2.93 Å away), and one O atom has moved 0.9 Å away from the defect's site. At a charge of −1, with one unpaired electron and 76% of the atoms' spin on one Ni, it has 6 O at 1.89 to 2.11 Å, where Hf had 6 O at 1.97 to 2.24 Å. At a charge of 0, it has 6 O at 1.89 to 2.02 Å, where Hf had 6 O at 1.97 to 2.24 Å. At a charge of +2, with two unpaired electrons and 71% of the atoms' spin on one Ni and one O, it has 5 O at 1.81 to 1.95 Å, where Hf had 6 O at 1.97 to 2.24 Å (of which 1 O is now 2.84 Å away), and lies 0.6 Å off the site, and one O atom has moved 1.6 Å off its site, and two O have formed a bond of 1.40 Å.", "Formation energy, not settled: 1.11 eV with the Fermi level in mid-gap (1.10 eV at the valence-band top and −5.59 eV at the conduction-band bottom), under the conditions of growth that favour the defect most, with chemical potentials, counted from the elements at 0 K, of −1.36 eV for Ni and −9.21 eV for Hf, in equilibrium with O₂ gas at 1000 K and 1 bar, solid HfO₂ from the Materials Project, solid MgO from the Materials Project and solid Mg₃NiO₄ from the Materials Project. Where the energy is below zero, the defect would form until it had moved the Fermi level. These energies put the crystal 42 meV per atom above its competing phases of other formulas, so it is taken as level with them, which narrows the chemical potentials' range or fixes them.", "At a charge of −1 the defect can capture an electron from the conduction-band bottom, which frees 3.71 eV. Its luminescence isn't settled, since its levels aren't, so these numbers are only for information. The atoms then move, by 3.2 amu^½ Å in mass-weighted distance, and give 1.32 eV to phonons, so the emission peaks at 2.39 eV. Of that relaxation, 0.38 eV is the correction for the cell's size, mostly for the ions' polarisation beyond it. The motion and its forces are only those within the cell. By the forces that set off that motion, the phonons' mean energy is 67 meV, and so the Huang–Rhys factor is 20. That makes the band 0.70 eV wide at half its height in the cold, and 0.76 eV at 300 K. The two states' parabolas cross 1.1 eV up, which is the classical barrier to capture without light. Any error in HSE06's gap passes into these energies.", "At a charge of −4 at least one starting structure didn't settle, or rearranged the whole cell, and is left out. Where Ni has a partly filled d or f shell, its levels are less sure, since r²SCAN misplaces such a shell. The spin isn't settled, since with three unpaired electrons the charge of −1 lies only about 0.09 eV higher than with one. That near the conduction-band bottom, and at so high a charge, (−2/−3) may not lie in the gap at all, given the error of the correction for the cell's size."]}, "run_times": {"this_property": ["Our DFT code, r²SCAN single point (16 atoms, 48 k-points): 11 s on 4 vCPUs (AMD EPYC).", "Our DFT code, HSE06 single point with band energies (16 atoms, 24 k-points, bands at 2 k-points): 48 s on 16 vCPUs (AMD EPYC).", "Our DFT code, r²SCAN single point with band energies (16 atoms, 96 k-points, bands at 4 k-points): 11 s on 4 vCPUs (AMD EPYC).", "Our DFT code, r²SCAN DFPT Γ-point phonons, permittivity and Born charges with their ground state (16 atoms, 48 k-points, further k-points of its own for the field's response): 34 s on 16 vCPUs (AMD EPYC).", "pydefect, finite-size charge corrections, 54 runs: 2 to 3 s each on 4 vCPUs (AMD EPYC), summing to 2.2 min.", "Its runs, timed or not, include those on the perfect crystal, and any on an element, but not those behind its hull of competing phases."]}}